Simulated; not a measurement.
{"formula": "Fe2CoRh", "space_group": "P4/mmm", "property": "magnetocrystalline anisotropy and orbital moments", "method": {"name": "r²SCAN with spin–orbit coupling, in the projected form, by second variation, summed by tetrahedra, without the spins' canting", "program": "dft", "known_error": "On 20 ferromagnetic metals in our tests, given their measured structures and orders, it had the measured easy direction for 16 and the anisotropy constant within a factor of two for 10, but another order can reverse its sign. r²SCAN has no unique form for spins that can tilt. On 60 random magnets with small cells, in the DFT code but with smearing, older PAW data and coarser k-meshes, the spin–orbit part in its multicollinear form, which we trust less, differed from the projected form's by a median of 21%, and had the other sign for 6."}, "notes": ["The anisotropy is for 0 K, and includes the dipolar energy. We haven't tested the orbital moments against measurements.", "The remaining notes are on the crystal's structure and ground state.", "r²SCAN puts the magnetic metals Cr, Fe and Co too low in energy beside many of their compounds, so one that has been made can seem unstable, most of all where that element is among its competing phases.", "r²SCAN can give a metal moments that are too large, or that the real one lacks, and can choose the wrong order."], "caution": "Some of these results are doubtful; see the notes after them.", "structure": {"cell": {"a": 4.134, "c": 2.937}, "sites": [["Fe", "2e", 0, 0.5, 0.5], ["Co", "1a", 0, 0, 0], ["Rh", "1c", 0.5, 0.5, 0]], "relaxed_in": "r²SCAN", "starting_structure": "a calculated one from the Alexandria database"}, "values": {"anisotropy_constant_MJ_per_m3": -0.0026, "anisotropy_energy_meV_per_magnetic_atom": -0.0003, "easy_plane_at_right_angles_to": "c", "direction_is_clear_of_the_k_point_error": false, "spin_magnetisation_T": 2.15, "orbital_moments_μB": {"spins along c": {"Fe": 0.064, "Co": 0.067, "Rh": 0.062}, "spins along a": {"Fe": 0.063, "Co": 0.068, "Rh": 0.061}}}, "ground_state": {"method": "r²SCAN", "program": "dft", "energy_above_hull_meV_per_atom": 36, "magnetic_order": "ferromagnetic"}, "notes_on_the_results": {"notes": ["Spin–orbit coupling is added to the collinear state by second variation. In r²SCAN the spin moments within atomic spheres are Fe 3.28, Co 2.01, Rh 1.04 μB. The magnetic atoms are taken to be those of Fe and Co.", "The spins come out lying in the plane at right angles to c. Along c they cost 0.0003 meV per magnetic atom more, so K = −0.003 MJ/m³, to within about 0.041 from the k-points and how they are summed. K is too near its error, so which direction is easier isn't settled.", "In meV per magnetic atom, the energy along a less that along c is made of −0.0011 from spin–orbit coupling in second variation with smearing, +0.0000 from removing the smearing and +0.0008 from the dipolar fields between the atoms (without a sample's shape). Half the change in each element's spin–orbit energy is Fe +0.0055, Co +0.0068, Rh −0.0141. That splits what two elements cause together equally between them, and would add up to the first part if second order were exact.", "Orbital moments are means over a site's atoms, projected on orthogonalised (Löwdin) atomic orbitals, in second variation, and positive where parallel to the atom's spin.", "The anisotropy field 2|K|/M would be 0.0031 T, but no field, magnetic hardness or energy product is given as a value, since K's sign isn't settled.", "The elements' parts nearly cancel, so second variation may be far off a self-consistent result.", "The dipolar part is summed over the spin density of the run without spin–orbit coupling. It leaves out each atom's field on itself, taking an atom to be all the points that lie nearest to it. With touching spheres as the atoms, it would be +0.0007 meV per magnetic atom, in place of +0.0008.", "In its projected form, r²SCAN sees the spin density only along the direction that is being tested, so a tilt of the spins away from that direction has no exchange field. Symmetry lets the spins cant when they lie along some of these directions. The projected form leaves out the energy of that canting, which can exceed the whole anisotropy, and reverse its sign.", "By the DFT code's own check, second variation's spin–orbit part may be off even in sign, through terms of higher order in the coupling or too coarse a k-mesh.", "The finest k-mesh has 28,431 points. The directions' energies are summed on it by tetrahedra, which have no smearing but converge more slowly with the k-mesh. The density, the spin and orbital moments and the elements' shares have a Gaussian smearing of 0.1 eV. The PAW data and the cutoff, of 561 eV, are the defaults of the DFT code.", "The remaining notes are on the crystal's structure and ground state.", "The ground state leaves out spin–orbit coupling, which is strong on Rh, and can change or remove the moments, and with them the order and any gap."]}, "run_times": {"this_property": ["r²SCAN single point (4 atoms, 1,053 k-points, spin-polarised): 15 s on 4 vCPUs (Intel Xeon).", "NumPy and SciPy, dipolar sum over the spin density: 2 s on 4 vCPUs (Intel Xeon).", "r²SCAN single point with force-theorem magnetic anisotropy, continued from the converged state, 2 runs (4 atoms, 1,053 k-points, spin-polarised): 2.1 min (8,424-point k-mesh for the non-self-consistent bands) and 4.1 min (28,431-point k-mesh for the non-self-consistent bands) on 4 vCPUs (Intel Xeon).", "Together these used 26 vCPU-minutes."]}}